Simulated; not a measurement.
{"formula": "Sc2BC2", "space_group": "I4/mmm", "property": "surface energy and work function", "of": {"face": "(0 0 1)", "termination": "Sc, with C at 0.15 Å beneath it as cut"}, "method": {"name": "r²SCAN on a slab", "program": "dft", "known_error": "In our r²SCAN tests, work functions were 0.2 eV too low on average and up to 0.7 (37 faces of 16 crystals), and five elements' mean surface energies within 21% of measurement; compounds' are untested."}, "notes": ["Those differ slightly, which adds to the error of any difference between the runs, and can by itself fail a check.", "The surface stress is rough: in our test on one face of a metal, it went from 0.8 to 1.9 N/m with the mesh and the thickness.", "The cut breaks 36.0 Sc–Sc (3.14 Å) and 18.0 Sc–C (2.23 Å) bonds per nm², for the two new faces together.", "The slab is bare and stoichiometric. A learned potential (PET-OMat) chose its cut and starting positions, from which r²SCAN relaxed it. A reconstruction may have been missed, and no other thickness was tried."], "structure": {"cell": {"a": 3.334, "c": 10.655}, "sites": [["Sc", "4e", 0, 0, 0.3476], ["B", "2a", 0, 0, 0], ["C", "4e", 0, 0, 0.1386]], "relaxed_in": "r²SCAN", "starting_structure": "a calculated one from the Materials Project", "slab": {"atoms": 15, "thickness_A": 16.0, "surface_cell": {"a": 3.33, "b": 3.33, "gamma": 90.0}}}, "values": {"surface_energy_J_per_m2": 1.97, "work_function_eV": 2.5, "tensile_surface_stress_averaged_over_directions_N_per_m": 4.4, "outer_atoms_move_out_from_slab_middle_A": {"Sc": -0.03}}, "ground_state": {"method": "r²SCAN", "program": "dft", "energy_above_hull_meV_per_atom": 0, "magnetic_order": "none"}, "run_times": {"this_property": ["The learned potential PET-OMat, first guess at the structure, which DFT may not use (5 atoms): 7 s on 4 vCPUs (Intel Xeon).", "The learned potential PET-OMat, screening and relaxations of candidate slabs, 3 runs (at most 112 atoms): from 34 s (1 face) to 4.7 min (13 faces) on 16 vCPUs (Intel Xeon), summing to 6.3 min.", "r²SCAN relaxation in a fixed cell, 3 runs (cell with vacuum, 5 steps): from 8 s (15 atoms, 121 k-points) to 24 s (25 atoms, 121 k-points) on 16 vCPUs (AMD EPYC), summing to 49 s.", "r²SCAN single point (30 atoms, 144 k-points, cell with vacuum): 44 s on 16 vCPUs (AMD EPYC).", "r²SCAN single point, 4 runs: from 25 s (15 atoms, 289 k-points, cell with vacuum) to 51 s (5 atoms, 3,570 k-points) on 4 vCPUs (AMD EPYC), summing to 2.3 min.", "r²SCAN single point (25 atoms, 170 k-points, cell with vacuum): 46 s on 16 vCPUs (AMD EPYC).", "Together these used 2.5 vCPU-hours.", "These runs were for 3 cuts of its faces together."]}}